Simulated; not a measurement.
{"formula": "Tl2Hg3Se4", "space_group": "C2/c", "property": "relaxed structure and ground state", "method": {"name": "vdW-DF2", "program": "VASP 6.6.1", "in_general": "The crystal is relaxed with density functional theory in VASP, a plane-wave PAW code, using vdW-DF2, a nonlocal van der Waals functional, with spin. DFT starts from a learned potential's guess (PET-MAD or PET-OMat) where that lies near the starting structure, and from the starting structure too where the guess goes far. A few collinear magnetic orders are tried wherever a moment survives, and the relaxation keeps the starting symmetry unless such an order lowers it. All this is at 0 K, for perfectly ordered crystals, without zero-point energy, spin–orbit coupling or a Hubbard U. VASP gives the energies, forces and stresses, and our own optimiser moves the atoms and the cell, with the stress corrected for the finite cutoff.", "caveats": ["Spin–orbit coupling, which is left out, may narrow or close this gap. In our tests on 202 insulators with thallium, pooled over methods from PBE and r²SCAN to hybrids and G₀W₀, it took 0.15 eV off the gap in the median, and up to 1.0."]}, "structure": {"cell": {"a": 13, "b": 7.222, "c": 14.634, "beta": 115.48}, "sites": [["Tl", "8f", 0.1822, 0.0818, 0.0591], ["Hg", "4e", 0, 0.1249, 0.25], ["Hg", "8f", 0.0539, 0.3893, 0.6506], ["Se", "8f", 0.0903, 0.3445, 0.4279], ["Se", "8f", 0.1774, 0.1143, 0.7527]], "relaxed_in": "vdW-DF2", "starting_structure": "a measured one from the Crystallography Open Database", "before_relaxation": {"space_group": "C2/c", "cell": {"a": 11.977, "b": 6.926, "c": 13.203, "beta": 116.36}, "sites": [["Tl", "8f", 0.1648, 0.0865, 0.0456], ["Hg", "4e", 0, 0.1338, 0.25], ["Hg", "8f", 0.0625, 0.3835, 0.6529], ["Se", "8f", 0.0972, 0.3621, 0.4309], ["Se", "8f", 0.1828, 0.1018, 0.7631]]}}, "values": {"volume_Å3_per_atom": 34.45, "density_g_per_cm3": 7.1, "formation_energy_eV_per_atom": -0.186, "band_gap_eV": 0.95, "least_direct_gap_eV": 1.04, "magnetic_order": "none"}, "measured": ["Measured at an unlisted temperature: a = 11.977 Å, b = 6.926 Å, c = 13.203 Å and β = 116.36° (Johnsen et al., Chemistry of Materials, 2011; COD 4000818). The relaxed volume is 26.4% larger. In the measured cell, the relaxed fractional coordinates put every atom within 0.21 Å of its measured place."], "notes_on_the_results": {"notes": ["Relaxed Tl₂Hg₃Se₄: space group C2/c, 18 atoms in the primitive cell, 34.45 Å³ per atom, 7.10 g/cm³", "Neighbours: Tl has 4 Se at 3.19 to 3.55 Å [TlSe₄, all to one side, with angles of 71 to 160°; 1 more Se at 4.09 Å]. Hg1 has 4 Se (2 at 2.84 and 2 at 2.87 Å) [HgSe₄ tetrahedron, angles 106 to 112°]. Hg2 has 2 Se at 2.58 and 2.59 Å (168° apart) [2 more Se at 3.50 to 3.55 Å]. Se1 has 2 Hg at 2.58 and 2.84 Å (94° apart) and 2 Tl at 3.35 and 3.55 Å. Se2 has 2 Hg at 2.59 and 2.87 Å (99° apart) and 2 Tl at 3.19 and 3.38 Å. The shortest Hg–Hg distance is 3.73 Å, Tl–Tl 3.83 Å and Tl–Hg 3.96 Å.", "DFT ends in this structure both from the starting structure and from a learned potential's guess.", "Formation energy: −0.186 eV per atom, from hcp Tl (space group P6_3/mmc), fcc Hg (space group Fm-3m, not its usual form) and trigonal Se (space group P3_121).", "Magnetism: no moments survive from a start with parallel spins.", "Band gap (vdW-DF2): 0.95 eV, indirect, from the zone-boundary point k = (0.5, 0.5, 0) to Γ. The least direct gap is 1.04 eV, at Γ. Spin–orbit coupling, which is left out, may narrow or close this gap. In our tests on 202 insulators with thallium, pooled over methods from PBE and r²SCAN to hybrids and G₀W₀, it took 0.15 eV off the gap in the median, and up to 1.0. Here k is in the reciprocal axes of the conventional cell."]}, "run_times": {"this_calculation": ["VASP, vdW-DF2 single point, 3 runs (18 atoms): from 1.8 min (15 k-points, spin-polarised, light settings) to 3.1 min (32 k-points) on 32 vCPUs, summing to 6.8 min.", "The learned potential PET-OMat, finite-difference Hessian to precondition DFT's relaxation, 4 runs (18 atoms): 10 to 12 s each on 4 vCPUs (AMD EPYC), summing to 44 s.", "VASP, vdW-DF2 relaxation, 4 runs (18 atoms): from 5.1 min (15 k-points, 3 steps) to 16 min (15 k-points, 10 steps) on 32 vCPUs, summing to 44 min.", "VASP, vdW-DF2 single point with band energies (18 atoms, 32 k-points, bands at 105 k-points): 9.6 min on 32 vCPUs (Intel Xeon).", "Together these used 32 vCPU-hours."]}}